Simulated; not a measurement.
{"formula": "Ba3SnTeS4", "space_group": "Cmcm", "property": "doping limits", "method": {"name": "r²SCAN+rVV10 supercells of the charged native defects, at one k-point, corrected for their size, and set against HSE06's band edges", "program": "VASP 6.6.1, with our DFT code for the band edges and the permittivity, and pydefect 0.10.1 for the correction", "known_error": "Where two crystals' limits differed by 0.75 eV or more, the one with the lower value had reached the higher measured carrier density in 26 of 26 p-type pairs, mostly against three oxides, and 36 of 47 n-type ones, and in wide gaps the limits can be too hopeful by 0.7 eV or more."}, "notes": ["A limit is the Fermi level at which the first of these native defects costs nothing, and says nothing of whether a dopant dissolves or is shallow.", "The remaining notes are on the crystal's structure and ground state.", "The gap in r²SCAN+rVV10 is typically 20 to 30% too narrow, by our tests.", "With spin–orbit coupling a gap in r²SCAN+rVV10 is usually too narrow, so it needn't be nearer the real one than the gap without."], "values": {"host_band_gap_eV": 2.76, "p_type_limit_above_valence_band_eV": null, "n_type_limit_below_conduction_band_eV": null, "growth_for_these_limits": "the best for each doping"}, "structure": {"cell": {"a": 6.968, "b": 16.442, "c": 9.795}, "sites": [["Ba", "4c", 0, 0.0498, 0.25], ["Ba", "8f", 0, 0.3456, 0.0164], ["Sn", "4c", 0, 0.8162, 0.25], ["Te", "4c", 0, 0.504, 0.25], ["S", "8f", 0, 0.1068, 0.5475], ["S", "8g", 0.2264, 0.2313, 0.25]], "relaxed_in": "r²SCAN+rVV10", "starting_structure": "a calculated one from the Open Quantum Materials Database"}, "ground_state": {"method": "r²SCAN+rVV10", "program": "our DFT code", "energy_above_hull_meV_per_atom": 10, "magnetic_order": "none"}, "notes_on_the_results": {"notes": ["The limits are from vacancies of Ba, Sn, Te and S; the vacancy of a whole SnS₄ ion; interstitial Ba, Sn, Te and S; the antisites S on Ba, S on Sn, Te on Ba, Te on Sn, Ba on S, Ba on Te, Sn on Ba, Ba on Sn, Sn on S and Sn on Te. Net charges are in brackets, with any spin. With its electrons paired, each is taken at its usual charges, or, if it has none, at growing charges of both signs, up to one that is too great for it, and beyond 4 only as far as its ions' full charges lead. Unpaired electrons are tried where one of those states has a level for them. A listed state needn't be the defect's stable one anywhere in the gap, and at a high charge may include carriers that the host traps beside it. No molecular ion was calculated as an interstitial. The supercell has 54 atoms, and its images lie 9.8 Å apart. There, at one mean-value k-point, away from Γ, VASP relaxed 112 defect structures with PBEsol, and then, with r²SCAN+rVV10, each defect's best at each charge that it held. A relaxation stops, often at its first step in the second functional, once it is predicted to gain under 4 meV more in the first or 8 meV in the second, and that gain is counted. One that runs out of steps may have up to 50 meV left. The size correction (after Kumagai and Oba) uses a static permittivity of 13 to 27 by axis.", "Aligned by the mean electrostatic potential, HSE06's valence-band top lies 0.31 eV below r²SCAN+rVV10's, and its conduction-band bottom 0.21 eV above r²SCAN+rVV10's, whose gap is 2.23 eV with the supercell's settings. These values leave out spin–orbit coupling, which narrows the ground state's gap by 0.13 eV. HSE06 can make a gap this wide too narrow, and both limits too hopeful. In our tests the limits were up to 0.7 eV too hopeful in main-group oxides and nitrides, and the gaps fell shortest in salts, while those of titanates and a tantalate were about right. The chemical potentials are bounded by the crystal's competing phases, calculated in our DFT code with r²SCAN+rVV10 at 0 K. Any lower form of its own formula is ignored. These energies put the crystal 10 meV per atom above its competing phases of other formulas, which is within the functional's error, so it is taken as level with them, which narrows the chemical potentials' range or fixes them.", "p-type limit: not settled, since the whole cell rearranged around interstitial Sn (4+), S on Ba (4+), one form of Te on Ba (2+), Te on Ba (4+) and one form of Sn on Ba (2+), which might pin first. The structures that did settle put it at 0.29 eV or more, counted from the valence-band top into the gap. With the Fermi level at that value, the S vacancy (2+) costs nothing. This is with chemical potentials, counted from the elements at 0 K, of −4.28 eV for Ba, −0.94 eV for Sn, 0.00 eV for Te and −0.62 eV for S, in equilibrium with elemental Te, solid BaS from the Materials Project, solid Ba₇Sn₃S₁₃ from the Materials Project and solid Ba₂SnTe₂S₂ (structure by analogy). The limit depends on how stable solid Ba₂SnTe₂S₂ really is, for which only a predicted structure was used.", "In that growth, with the Fermi level at the valence-band top, the formation energies, in the order in which the donors would pin it, are −0.57 eV for the S vacancy (2+), −0.20 eV for the Te vacancy (2+), 0.25 eV for interstitial Sn (3+, spin 1/2), 0.43 eV for the SnS₄ vacancy (4+), 0.62 eV for Ba on S (4+), 0.48 eV for Sn on Ba (2+), 0.52 eV for interstitial Sn (2+), 0.54 eV for Te on Ba (2+), 1.25 eV for Ba on Te (4+), 0.83 eV for Te on Sn (2+), 1.43 eV for Ba on S (3+, spin 1/2), 0.58 eV for Sn on Ba (+, spin 1/2), 1.24 eV for S on Sn (2+), 1.61 eV for interstitial Ba (2+), 0.81 eV for the S vacancy (+, spin 1/2), 2.14 eV for Ba on S (2+), 1.18 eV for Te on Sn (+, spin 1/2), 2.86 eV for S on Ba (2+), 1.91 eV for S on Sn (+, spin 1/2), 2.12 eV for interstitial Sn (+, spin 1/2) and 3.14 eV for S on Ba (+, spin 1/2). For interstitial Ba (+), a lower form of S on Ba (2+), Te on Ba (+), Ba on S (+), Ba on Te (2+) and Ba on Te (3+) there is only a rough estimate from PBEsol, by which each would pin the Fermi level later. Around the S vacancy (2+), one Sn atom nearby moves 1.1 Å away from the site, and then has 3 S at 2.36 Å and 1 Te at 2.88 Å.", "n-type limit: not settled, since the whole cell rearranged around one form of S on Ba (4−) and one form of Te on Ba (4−), which might pin first. The structures that did settle put it at 0.76 eV or more, counted from the conduction-band bottom into the gap. With the Fermi level at that value, the Ba vacancy (2−) costs nothing. This is with chemical potentials, counted from the elements at 0 K, of −3.94 eV for Ba, −0.27 eV for Sn, −0.33 eV for Te and −0.95 eV for S, in equilibrium with solid BaS from the Materials Project, solid Ba₇Sn₃S₁₃ from the Materials Project, solid Ba₂SnTe₂S₂ (structure by analogy) and solid BaSnS₂ from the Materials Project.", "In that growth, with the Fermi level at the conduction-band bottom, the formation energies, in the order in which the acceptors would pin it, are −1.51 eV for the Ba vacancy (2−), −1.17 eV for Te on Ba (2−), −2.23 eV for the Sn vacancy (4−), −0.82 eV for the S vacancy (2−), −0.79 eV for S on Ba (2−), −0.97 eV for Te on Ba (3−, spin 1/2), −1.28 eV for Te on Ba (4−), −1.22 eV for S on Ba (4−), −0.88 eV for the Sn vacancy (3−, spin 1/2), −0.38 eV for S on Ba (3−, spin 1/2), −0.21 eV for interstitial S (2−), 0.18 eV for the S vacancy (−, spin 1/2), 0.24 eV for Te on Ba (−, spin 1/2), 0.52 eV for the Ba vacancy (−, spin 1/2), 0.63 eV for interstitial S (−, spin 1/2), 1.82 eV for Sn on S (2−), 2.98 eV for Sn on Te (2−, spin 1), 2.34 eV for Sn on S (−, spin 1/2) and 3.26 eV for Sn on Te (−, spin 1/2). Where a defect costs more at a greater charge, by these energies it never takes that charge with the Fermi level in the gap. For the Te vacancy (2−), interstitial Te (2−), S on Ba (−), Ba on S (2−), Ba on S (4−), Ba on Te (2−), Ba on Te (4−), Ba on Sn (2−), a lower form of Sn on S (2−) and Sn on Te (3−) there is only a rough estimate from PBEsol, by which each would pin the Fermi level later. Around the Ba vacancy (2−), its 7 nearest S (at first 3.36 to 3.98 Å away) move by up to 0.3 Å outwards and 0.1 Å inwards, its 2 nearest Te (at first 3.47 to 3.60 Å away) move about 0.1 Å outwards, and its nearest Sn (at first 3.73 Å away) moves about 0.1 Å inwards.", "Te on Sn (3+) is left out, since it doesn't hold that charge here, and takes electrons from the valence band or from distant atoms. Whether a defect holds a charge was tested only in PBEsol or r²SCAN, so a state that is left out might be held with the Fermi level between r²SCAN's band edge and HSE06's."]}, "run_times": {"this_property": ["Our DFT code, r²SCAN single point, 2 runs (18 atoms): 21 s (72 k-points) and 22 s (24 k-points) on 4 vCPUs (AMD EPYC).", "Our DFT code, r²SCAN single point with band energies (18 atoms, 24 k-points, bands at 49 k-points): 18 s on 16 vCPUs (AMD EPYC).", "Our DFT code, r²SCAN single point with band energies (18 atoms, 24 k-points, bands at 8 k-points): 21 s on 4 vCPUs (AMD EPYC).", "Our DFT code, HSE06 single point (18 atoms, 32 k-points): 1.9 min on 32 vCPUs (Intel Xeon).", "Our DFT code, r²SCAN single point with band energies (18 atoms, 45 k-points, bands at 4 k-points): 22 s on 4 vCPUs (Intel Xeon).", "Our DFT code, r²SCAN DFPT Γ-point phonons, permittivity and Born charges with their ground state (18 atoms, 36 k-points, further k-points of its own for the field's response): 56 s on 16 vCPUs (AMD EPYC).", "Our DFT code, r²SCAN DFPT Γ-point phonons with their ground state (18 atoms, 120 k-points): 73 s on 16 vCPUs (AMD EPYC).", "pydefect, finite-size charge corrections, 153 runs: 2 to 4 s each on 4 vCPUs, summing to 7.3 min.", "Our DFT code, r²SCAN DFPT permittivity and Born charges with their ground state (18 atoms, 36 k-points, further k-points of its own for the field's response): 70 s on 16 vCPUs (AMD EPYC).", "Our DFT code, RPA@r²SCAN dielectric matrix at one q-point with its ground state (18 atoms, 3 k-points, 2,340 empty bands, 100 eV screening cutoff): 73 s on 16 vCPUs (AMD EPYC).", "Our DFT code, DD-RSH-CAM single point (18 atoms, 32 k-points): 2.5 min on 32 vCPUs (Intel Xeon).", "Its runs, timed or not, include those on the perfect crystal, and any on an element, but not those behind its hull of competing phases."]}}